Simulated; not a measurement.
{"formula": "KIn4I5", "space_group": "I4/m", "property": "electric field gradients and quadrupole couplings", "method": {"name": "r²SCAN+rVV10", "program": "dft", "known_error": "In our tests on 74 crystals, 83 quadrupole couplings of various elements lay typically 10% from the measured ones, and within 25% four times in five, though small ones can be far off."}, "notes": ["The gradients are for atoms at rest. Vzz is the tensor's principal value of largest size. A coupling is the size of eQVzz/h, for the isotope's tabulated quadrupole moment Q (Stone, IAEA, INDC(NDS)-0833, 2021). A site's number counts its element's sites in the structure's order.", "Spin–orbit coupling is left out, which can move the gradients at and beside In and I. In our tests it moved some heavy elements' by next to nothing, and Bi's in Bi₂Se₃ by over half.", "The remaining notes are on the crystal's structure and ground state.", "The gap of a halide in r²SCAN+rVV10 is typically 25 to 35% too narrow, by our tests."], "structure": {"cell": {"a": 10.943, "c": 6.903}, "sites": [["K", "2a", 0, 0, 0], ["In", "8h", 0.2002, 0.3978, 0], ["I", "2b", 0, 0, 0.5], ["I", "8h", 0.0998, 0.6992, 0]], "relaxed_in": "r²SCAN+rVV10", "starting_structure": "a calculated one from the Alexandria database"}, "values": {"sites": {"K": {"Vzz_1e21_V_per_m2": -0.085, "asymmetry": 0.0, "isotope": "39K", "quadrupole_coupling_size_MHz": 0.123, "highest_NQR_line_MHz": 0.062}, "In": {"Vzz_1e21_V_per_m2": 0.54, "asymmetry": 0.29, "isotope": "115In", "quadrupole_coupling_size_MHz": 10.1, "highest_NQR_line_MHz": 1.67}, "I1": {"Vzz_1e21_V_per_m2": -10.7, "asymmetry": 0.0, "Vzz_axis": "along c (towards a neighbouring K)", "isotope": "127I", "quadrupole_coupling_size_MHz": 178, "highest_NQR_line_MHz": 53.3}, "I2": {"Vzz_1e21_V_per_m2": -6.3, "asymmetry": 0.07, "Vzz_axis": "at right angles to c (along its bonds to In and K)", "isotope": "127I", "quadrupole_coupling_size_MHz": 105, "highest_NQR_line_MHz": 31.4}}}, "ground_state": {"method": "r²SCAN+rVV10", "program": "dft", "energy_above_hull_meV_per_atom": 53, "magnetic_order": "none"}, "notes_on_the_results": {"notes": ["By Löwdin's projections, I1's p orbital along the axis of Vzz holds 1.90 electrons, and the two across it 1.74 each on average; I2's p orbital along the axis of Vzz holds 1.82 electrons, and the two across it 1.73 each on average. These counts move charge from anions to cations, so they compare only between sites with like neighbours, and to about 0.03 electron. In our tests an imbalance of under 0.2 electron followed the gradient poorly."]}, "run_times": {"this_property": ["r²SCAN+rVV10 single point with electric field gradients (10 atoms, 96 k-points): 53 s on 4 vCPUs (Intel Xeon).", "r²SCAN+rVV10 single point (10 atoms, 96 k-points): 40 s on 4 vCPUs (Intel Xeon).", "Together these used 6.2 vCPU-minutes."]}}